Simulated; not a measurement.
{"formula": "CaLa4Si3O13", "space_group": "P6_3", "property": "electric field gradients and quadrupole couplings", "method": {"name": "r²SCAN", "program": "dft", "known_error": "In our tests on 74 crystals, 83 quadrupole couplings of various elements lay typically 10% from the measured ones, and within 25% four times in five, though small ones can be far off."}, "notes": ["The gradients are for atoms at rest. Vzz is the tensor's principal value of largest size. A coupling is the size of eQVzz/h, for the isotope's tabulated quadrupole moment Q (Stone, IAEA, INDC(NDS)-0833, 2021). A site's number counts its element's sites in the structure's order.", "The remaining notes are on the crystal's structure and ground state.", "The gap in r²SCAN is typically 20 to 30% too narrow, by our tests."], "caution": "Some of these results are doubtful; see the notes after them.", "values": {"sites": {"Ca": {"Vzz_1e21_V_per_m2": -3.59, "asymmetry": 0.0, "isotope": "43Ca", "quadrupole_coupling_size_MHz": 3.54, "highest_NQR_line_MHz": 0.759}, "La1": {"Vzz_1e21_V_per_m2": -12.0, "asymmetry": 0.0, "Vzz_axis": "along c", "isotope": "139La", "quadrupole_coupling_size_MHz": 59.6, "highest_NQR_line_MHz": 12.8}, "La2": {"Vzz_1e21_V_per_m2": -11.9, "asymmetry": 0.71, "Vzz_axis": "at 45° to its shortest bond (to O)", "isotope": "139La", "quadrupole_coupling_size_MHz": 59.4, "highest_NQR_line_MHz": 12.1}, "Si": {"Vzz_1e21_V_per_m2": 1.2, "asymmetry": 0.96}, "O1": {"Vzz_1e21_V_per_m2": 0.92, "asymmetry": 0.0, "isotope": "17O", "quadrupole_coupling_size_MHz": 0.572, "highest_NQR_line_MHz": 0.171}, "O2": {"Vzz_1e21_V_per_m2": 3.49, "asymmetry": 0.66, "isotope": "17O", "quadrupole_coupling_size_MHz": 2.16, "highest_NQR_line_MHz": 0.604}, "O3": {"Vzz_1e21_V_per_m2": 2.91, "asymmetry": 0.6, "isotope": "17O", "quadrupole_coupling_size_MHz": 1.8, "highest_NQR_line_MHz": 0.509}, "O4": {"Vzz_1e21_V_per_m2": 3.28, "asymmetry": 0.16, "isotope": "17O", "quadrupole_coupling_size_MHz": 2.03, "highest_NQR_line_MHz": 0.605}, "O5": {"Vzz_1e21_V_per_m2": 3.67, "asymmetry": 0.45, "isotope": "17O", "quadrupole_coupling_size_MHz": 2.27, "highest_NQR_line_MHz": 0.656}}}, "structure": {"cell": {"a": 9.653, "c": 7.143}, "sites": [["Ca", "2b", "1/3", "2/3", 0.0074], ["La", "2b", "1/3", "2/3", 0.5063], ["La", "6c", 0.0141, 0.769, 0.2539], ["Si", "6c", 0.0301, 0.6268, 0.7524], ["O", "2a", 0, 0, 0.212], ["O", "6c", 0.0713, 0.7541, 0.9237], ["O", "6c", 0.1023, 0.7379, 0.5648], ["O", "6c", 0.1285, 0.5314, 0.7724], ["O", "6c", 0.1619, 0.4906, 0.2421]], "relaxed_in": "r²SCAN", "starting_structure": "a calculated one from the Materials Project"}, "ground_state": {"method": "r²SCAN", "program": "dft", "energy_above_hull_meV_per_atom": 0, "magnetic_order": "none"}, "notes_on_the_results": {"notes": ["Where the asymmetry is near 1, Vzz's sign and axis say little."]}, "run_times": {"this_property": ["r²SCAN single point with electric field gradients (42 atoms, 96 k-points): 19 s on 16 vCPUs (AMD EPYC)."]}}